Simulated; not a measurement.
{"formula": "Na3Pd5F12", "space_group": "C2/m", "property": "plasma frequency and Fermi velocity", "method": {"name": "r²SCAN", "program": "The DFT code and BoltzTraP2 26.3.1", "known_error": "In our tests on 28 metals, its plasma frequencies missed the measured ones by 13% in the median and were mostly too high, most of all in the magnets Fe and FeSn, at 1.7 and 2.6 times the measured."}, "notes": ["BoltzTraP2 interpolated the bands from 13393 irreducible k-points. The sums over the Fermi surface are at 300 K, without spin–orbit coupling. The plasma frequency is Drude's, unscreened. All electrons are taken to have one mean free path λ, which isn't calculated. Correlations that make electrons heavier are left out.", "These are the figures of the magnetic order that is given, and can change much with that order.", "The remaining notes are on the crystal's structure and ground state.", "Without a U, r²SCAN can turn an insulating oxide or halide with moments into a metal.", "r²SCAN can give a metal moments that are too large, or that the real one lacks, and can choose the wrong order."], "caution": "Some of these results are doubtful; see the notes after them.", "values": {"plasma_frequency_eV": 0.83, "rms_fermi_velocity_1e5_m_per_s": 2.06, "resistivity_times_mean_free_path_1e-16_ohm_m2": 147, "lowest_plasma_frequency_eV": 0.05, "highest_plasma_frequency_eV": 1.29, "resistivity_times_mean_free_path_along_best_axis_1e-16_ohm_m2": 61.6, "resistivity_times_mean_free_path_along_worst_axis_1e-16_ohm_m2": null, "spin_polarisation_of_current_percent": -100}, "structure": {"cell": {"a": 12.934, "b": 6.958, "c": 6.72, "beta": 109.87}, "sites": [["Na", "2a", 0, 0, 0], ["Na", "4h", 0, 0.2592, 0.5], ["Pd", "2b", 0, 0.5, 0], ["Pd", "4e", 0.25, 0.25, 0], ["Pd", "4i", 0.23, 0, 0.4648], ["F", "4i", 0.0686, 0, 0.3806], ["F", "4i", 0.2043, 0, 0.1529], ["F", "4i", 0.243, 0, 0.7676], ["F", "4i", 0.3901, 0, 0.5298], ["F", "8j", 0.0714, 0.293, 0.8846]], "relaxed_in": "r²SCAN", "starting_structure": "a calculated one from the Materials Project"}, "ground_state": {"method": "r²SCAN", "program": "dft", "energy_above_hull_meV_per_atom": 56, "magnetic_order": "ferromagnetic", "kind_of_order_is_decided_in_this_method": false}, "notes_on_the_results": {"notes": ["The plasma frequency is 1.29 eV along b, 0.64 along c and 0.05 normal to the bc plane, with a root mean square of 0.83.", "The resistivity times λ is 61.6 × 10⁻¹⁶ Ω m² along b, 244 along c and 40000 normal to the bc plane, with a harmonic mean of 147. A product of over 999 isn't given as a value, since it is only rough, and the k-mesh's noise can make it far too low.", "The mean plasma frequency is 0.00 eV for the majority spin and 0.83 eV for the minority spin, which add in squares. In these sums the two spins have 0.00 and 0.09 states per eV and atom. With one relaxation time, the current's spin polarisation is 100%, in favour of the minority spin.", "A plasma frequency under 0.2 eV may be mostly the k-mesh's noise.", "In this method it has few carriers, whose number rests on a slight overlap of the bands, so these figures are only rough.", "The remaining notes are on the crystal's structure and ground state.", "The magnetic order is undecided, since the lowest states are too close to rank with confidence."]}, "run_times": {"this_property": ["r²SCAN single point with band energies, 45 runs (20 atoms, 336 k-points, spin-polarised): from 25 s (bands at 72 k-points) to 3.5 min (bands at 320 k-points) on 16 vCPUs, summing to 80 min.", "BoltzTraP2, band interpolation and Boltzmann transport, 4 runs (20 atoms, 5 bands): from 3 s (72 irreducible k-points) to 13 s (1,567 irreducible k-points) on 4 vCPUs (AMD EPYC), summing to 24 s.", "BoltzTraP2, band interpolation and Boltzmann transport, 2 runs (20 atoms, 5 bands): 52 s (4,356 irreducible k-points) and 8.2 min (13,393 irreducible k-points) on 32 vCPUs.", "Together these used 26 vCPU-hours."]}}